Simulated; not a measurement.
{"material": "amorphous Ta₅₈Y₃₇Hf₅ oxide", "family": "amorphous high-κ oxides", "design": {"base": "Ta", "second": "Hf", "second_percent": 5, "third": "Y", "third_percent": 37, "fourth": null, "fourth_percent": 0, "nitrogen": 0}, "nominal_atomic_percent": {"Hf": 1.61, "O": 67.79, "Ta": 18.68, "Y": 11.92}, "method": "One cell of this glass, which learned potentials quenched from the melt and DFT then relaxed. One cell's values scatter about the glass's. Springs kept the hot anions from pairing. So fast a quench leaves more disorder than a real glass has, and the composition may really crystallise or unmix. VASP then calculated the cells in r²SCAN+rVV10 at one k-point, without spin. A learned potential proposes how the ions follow a strain or a field, and directions in which it slides are pinned. That can leave one cell's modulus a fifth too high. The moduli are Voigt's averages, an upper bound. Neighbours are counted within 1.32 times the cation's usual distance to its three nearest anions, and their means are over the cations. The mean bond length averages each kind of bond's median. The formation energy is from the elements' crystals and molecules, with no correction. The electrons' responses are plain r²SCAN's. The spectrum is of independent electrons on a finer mesh, with the empty bands raised by HSE06's shift. Tauc's line is fitted where α is 30,000 to 200,000 per cm, and no gap is given where it ends well below the cells' lowest transitions. The index is at 633 nm, from ε∞ in a finite field, with that spectrum's dispersion.", "check_against_measurements": {"summary": "Against measurements on dense films and bulk glasses of oxides and oxynitrides, this method's mean error, and its root-mean-square error in a change, were: density 1% low and 5% (45 cases); Young's modulus 18% low and 21% (29 cases); index 1% high and 3% (34 cases); dielectric constant κ 3% low and 37% (76 cases); Tauc gap 13% low and 23% (31 cases, and 1 with no value). Over amorphous materials of all sorts, they were 1% high and 2% for 50 bond lengths, and 1% high and 13% for 53 coordination numbers. No formation energy or thermal conductivity was compared.", "properties": {"density": {"bar": "met", "least_change_taken_as_resolved": "12%"}, "Young's modulus": {"bar": "missed, with an error in a change of 21% (23% among films), against a bar of 11% and 64% for predicting no change", "least_change_taken_as_resolved": "26%"}, "refractive index": {"bar": "missed, with an error in a change of 4.1% among films, against a bar of 3.5% and 19% for predicting no change", "least_change_taken_as_resolved": "7%"}, "dielectric constant κ": {"bar": "missed, with an error in a change of 37% (45% among films), against a bar of 15% and 90% for predicting no change", "least_change_taken_as_resolved": "57%"}, "Tauc gap": {"bar": "missed, with an error in a change of 23%, against a bar of 9% and 39% for predicting no change", "least_change_taken_as_resolved": "26%"}, "mean bond length": {"bar": "missed, with an error in a change of 2.7% among films, against a bar of 2% and 22% for predicting no change", "least_change_taken_as_resolved": "4%"}, "mean coordination number": {"bar": "missed, with an error in a change of 13% (15% among films), against a bar of 10% and 69% for predicting no change", "least_change_taken_as_resolved": "17%"}}}, "atoms_in_the_cell": {"Hf": 2, "O": 67, "Ta": 18, "Y": 12}, "density_g_per_cm3": 7.309, "youngs_modulus_gpa": 120.478, "mean_coordination": 6.188, "mean_bond_length_angstrom": 2.116, "formation_energy_ev_per_atom": -3.411, "static_dielectric_constant": 18.653, "refractive_index": 2.075, "tauc_gap_ev": 5.028, "bulk_modulus_gpa": 117.064, "shear_modulus_gpa": 45.345, "electronic_dielectric_constant": 4.155, "hse06_gap_between_levels_at_gamma_ev": 4.914, "failures": [], "structure_from_the_learned_potential": {"cubic_cell_side_angstrom": 10.979, "positions_angstrom": {"Hf": [[0.441, 0.457, 5.97], [10.958, 8.768, 4.205]], "O": [[0.492, 4.759, 9.986], [7.822, 3.093, 0.66], [0.928, 6.808, 7.951], [9.328, 3.125, 9.059], [10.658, 1.841, 4.809], [7.46, 10.277, 6.698], [1.227, 9.435, 5.773], [9.208, 1.275, 0.078], [8.373, 3.287, 3.148], [3.022, 7.302, 5.774], [8.779, 0.789, 2.608], [10.424, 0.113, 7.727], [5.598, 0.486, 4.767], [10.776, 4.556, 7.246], [7.737, 4.733, 6.724], [4.794, 5.16, 9.309], [9.643, 6.882, 9.717], [7.596, 9.355, 3.286], [2.655, 6.395, 9.916], [9.969, 10.322, 4.968], [7.652, 0.694, 8.855], [7.945, 8.278, 0.781], [2.104, 10.712, 2.813], [1.003, 8.652, 10.158], [6.304, 4.463, 4.263], [10.128, 4.151, 1.287], [4.639, 10.218, 7.099], [1.142, 4.602, 3.19], [1.976, 10.254, 8.174], [2.154, 3.349, 0.815], [9.469, 7.521, 4.647], [9.492, 8.45, 7.36], [2.577, 4.053, 5.844], [9.865, 10.037, 9.886], [4.971, 5.28, 6.664], [9.491, 4.869, 4.966], [7.489, 8.954, 9.112], [4.013, 1.761, 8.382], [0.945, 6.542, 0.888], [5.646, 2.539, 2.439], [0.255, 1.879, 1.973], [0.723, 1.654, 9.532], [3.627, 1.288, 0.555], [1.38, 10.898, 0.329], [7.553, 6.36, 2.804], [3.739, 7.779, 1.34], [4.634, 4.97, 0.936], [7.083, 6.559, 8.418], [3.85, 7.982, 7.936], [7.357, 5.578, 10.963], [0.952, 2.242, 7.042], [10.619, 9.204, 2.289], [3.638, 9.48, 4.816], [4.621, 2.534, 6.006], [6.745, 10.81, 0.871], [4.681, 10.664, 2.401], [5.685, 7.64, 10.564], [3.677, 5.711, 3.539], [5.433, 7.889, 3.615], [7.068, 7.371, 5.873], [6.614, 3.11, 8.439], [7.655, 2.105, 5.738], [2.593, 0.799, 5.738], [5.824, 2.117, 10.577], [3.12, 1.954, 3.279], [2.391, 3.757, 8.462], [1.767, 7.926, 3.393]], "Ta": [[7.895, 3.812, 4.967], [0.606, 6.832, 9.764], [9.338, 2.366, 1.708], [3.542, 7.451, 3.974], [0.898, 4.693, 1.394], [4.241, 6.485, 10.933], [2.959, 2.438, 6.966], [6.21, 4.923, 7.935], [3.894, 0.241, 4.125], [0.234, 3.407, 8.675], [7.549, 7.641, 4.084], [5.456, 1.174, 1.222], [0.656, 10.733, 9.488], [7.806, 7.18, 10.256], [1.998, 1.284, 1.727], [7.836, 2.26, 9.844], [3.012, 9.272, 6.807], [8.808, 9.964, 8.096]], "Y": [[3.801, 3.151, 10.164], [9.315, 6.327, 6.756], [1.609, 8.823, 1.352], [6.752, 4.551, 1.882], [5.977, 1.142, 7.14], [8.986, 10.179, 1.069], [8.014, 0.237, 4.56], [4.214, 3.761, 4.216], [2.985, 5.867, 7.578], [6.064, 8.472, 7.486], [5.872, 8.867, 1.624], [0.416, 3.786, 5.136]]}}, "structure_relaxed_by_dft": {"cubic_cell_side_angstrom": 10.933, "positions_angstrom": {"Hf": [[0.381, 0.372, 5.979], [10.912, 8.654, 4.183]], "O": [[0.436, 4.759, 9.931], [7.502, 2.622, 0.898], [0.899, 6.763, 7.878], [9.281, 3.112, 9.06], [10.302, 1.77, 4.954], [7.477, 10.275, 6.734], [1.213, 9.304, 5.771], [9.303, 1.336, 0.077], [8.35, 3.194, 3.191], [3.092, 7.283, 5.728], [8.864, 0.666, 2.61], [10.384, 0.111, 7.755], [5.821, 0.277, 4.786], [10.762, 4.49, 7.147], [7.722, 4.82, 6.698], [4.737, 5.176, 9.244], [9.583, 6.866, 9.656], [7.627, 9.327, 3.233], [2.607, 6.348, 9.87], [9.944, 10.185, 4.961], [7.625, 0.675, 8.904], [7.874, 8.182, 0.77], [2.198, 10.678, 2.793], [1.029, 8.645, 10.097], [6.332, 4.572, 4.25], [9.881, 4.108, 1.18], [4.609, 10.232, 7.093], [0.961, 4.644, 3.126], [1.977, 10.231, 8.138], [2.077, 3.397, 0.774], [9.414, 7.449, 4.667], [9.474, 8.412, 7.347], [2.543, 3.982, 5.742], [9.847, 9.999, 9.899], [4.891, 4.864, 6.607], [9.488, 4.857, 4.93], [7.471, 8.893, 9.127], [4.063, 1.9, 8.2], [0.852, 6.526, 0.863], [5.532, 2.671, 2.565], [0.325, 1.981, 2.133], [0.808, 1.687, 9.473], [3.711, 1.413, 0.636], [1.402, 10.922, 0.344], [7.62, 6.329, 2.759], [3.705, 7.801, 1.339], [4.655, 4.969, 0.947], [6.955, 6.565, 8.385], [3.845, 7.946, 7.903], [7.382, 5.356, 10.798], [0.921, 2.182, 6.985], [10.588, 9.145, 2.279], [3.68, 9.511, 4.793], [4.421, 2.091, 5.6], [6.767, 10.829, 0.804], [4.795, 10.865, 2.454], [5.671, 7.572, 10.553], [3.62, 5.738, 3.487], [5.449, 7.874, 3.505], [6.933, 7.407, 5.814], [6.673, 3.104, 8.382], [7.52, 2.175, 5.784], [2.457, 0.7, 5.716], [5.72, 2.178, 10.394], [3.066, 2.034, 3.318], [2.326, 3.753, 8.357], [1.766, 7.914, 3.376]], "Ta": [[7.878, 3.838, 4.972], [0.594, 6.823, 9.714], [9.368, 2.267, 1.768], [3.555, 7.488, 3.91], [0.734, 4.664, 1.323], [4.198, 6.461, 10.906], [2.865, 2.4, 6.832], [6.183, 4.856, 7.91], [4.047, 0.399, 4.249], [0.212, 3.384, 8.63], [7.505, 7.627, 4.037], [5.608, 1.365, 1.231], [0.683, 10.701, 9.472], [7.734, 7.069, 10.2], [2.083, 1.324, 1.779], [7.783, 2.221, 9.87], [3.003, 9.239, 6.741], [8.782, 9.896, 8.131]], "Y": [[3.709, 3.16, 10.081], [9.401, 6.3, 6.732], [1.616, 8.842, 1.352], [6.802, 4.533, 1.878], [5.969, 1.13, 7.088], [8.96, 10.056, 1.068], [8.101, 0.327, 4.595], [4.252, 3.832, 4.188], [2.972, 5.83, 7.538], [6.039, 8.487, 7.461], [5.833, 8.955, 1.588], [0.363, 3.676, 5.039]]}}, "run_times": ["melt and quench on the learned potential PET-MAD-S 1.6 (with VASP's single points, to correct its pressure), 6 runs (99 to 103 atoms): 7,274 to 8,257 s each on 4 vCPUs (AMD EPYC).", "r²SCAN+rVV10 relaxation in VASP, 6 runs (99 to 103 atoms): 437 to 2,899 s each on 16 vCPUs (AMD EPYC).", "r²SCAN response to a field in VASP, 4 runs (99 to 103 atoms): 1,578 to 3,841 s each on 16 vCPUs (AMD EPYC).", "r²SCAN+rVV10 force constants in VASP, 4 runs (99 to 103 atoms): 483 to 991 s each on 16 vCPUs (AMD EPYC, Intel Xeon).", "r²SCAN+rVV10 elastic constants in VASP, 6 runs (99 to 103 atoms): 786 to 1,640 s each on 16 vCPUs (AMD EPYC, Intel Xeon).", "HSE06 levels in VASP, 4 runs (99 to 103 atoms): 339 to 499 s each on 16 vCPUs (AMD EPYC).", "r²SCAN optical spectrum in VASP, 4 runs (99 to 103 atoms): 886 to 1,890 s each on 16 vCPUs (AMD EPYC, Intel Xeon)."]}